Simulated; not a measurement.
{"formula": "Zr2FeNiSb2", "space_group": "R3m", "property": "infrared spectrum", "method": {"name": "r²SCAN, from the harmonic vibrations at Γ and the Born charges", "program": "dft", "known_error": "In our tests of r²SCAN on 200 measured infrared and Raman lines of 41 crystals, half of the frequencies were within 1.6% and nine in ten within 7%, soft ones worst, but no intensity was compared with a measurement."}, "notes": ["By symmetry, the optical modes are 5A1 + 5E, seen in both Raman and infrared spectra.", "Only a few kinds of bond are examined in naming a mode's motion, so it may also stretch others.", "The lines are at their harmonic, transverse frequencies. Stability away from Γ wasn't calculated. Intensities are areas, averaged over directions and for a mole of the formula as it's written. A relative one has the largest as 100. Brackets give the direction of the field that is absorbed. Only the main shares of the kinetic energy are given.", "The values leave out spin–orbit coupling."], "caution": "The crystal's structure or ground state is in some doubt; see the notes after the results.", "values": {"infrared_active_lines": 10, "strongest_line_cm-1": 241, "its_intensity_km_per_mol": 2310, "total_intensity_km_per_mol": 3619, "highest_polar_longitudinal_frequency_cm-1": 302, "lines": [{"frequency_cm-1": 130, "symmetry": "E (⊥ c)", "relative_intensity": 0, "raman_active": true, "kinetic_energy": "Sb 52%, Zr 19%, Ni 18%"}, {"frequency_cm-1": 166, "symmetry": "E (⊥ c)", "relative_intensity": 1, "raman_active": true, "kinetic_energy": "Zr 53%, Sb 39%"}, {"frequency_cm-1": 169, "symmetry": "A1 (∥ c)", "relative_intensity": 0, "raman_active": true, "kinetic_energy": "Sb 92%"}, {"frequency_cm-1": 198, "symmetry": "A1 (∥ c)", "relative_intensity": 5, "raman_active": true, "kinetic_energy": "Sb 50%, Zr 36%"}, {"frequency_cm-1": 206, "symmetry": "E (⊥ c)", "relative_intensity": 2, "raman_active": true, "kinetic_energy": "Sb 45%, Zr 41%"}, {"frequency_cm-1": 208, "symmetry": "A1 (∥ c)", "relative_intensity": 1, "raman_active": true, "kinetic_energy": "Zr 63%, Ni 27%"}, {"frequency_cm-1": 218, "symmetry": "E (⊥ c)", "relative_intensity": 4, "raman_active": true, "kinetic_energy": "Ni 48%, Zr 36%", "motion": "stretches Ni–Sb"}, {"frequency_cm-1": 219, "symmetry": "A1 (∥ c)", "relative_intensity": 13, "raman_active": true, "kinetic_energy": "Ni 52%, Zr 45%"}, {"frequency_cm-1": 241, "symmetry": "E (⊥ c)", "relative_intensity": 100, "raman_active": true, "kinetic_energy": "Fe 74%, Zr 18%", "motion": "stretches Fe–Sb"}, {"frequency_cm-1": 264, "symmetry": "A1 (∥ c)", "relative_intensity": 30, "raman_active": true, "kinetic_energy": "Fe 83%", "motion": "stretches Fe–Sb"}]}, "structure": {"cell": {"a": 4.32, "c": 20.992}, "sites": [["Zr", "3a", 0, 0, 0], ["Zr", "3a", 0, 0, 0.4947], ["Fe", "3a", 0, 0, 0.1198], ["Ni", "3a", 0, 0, 0.6233], ["Sb", "3a", 0, 0, 0.2454], ["Sb", "3a", 0, 0, 0.7497]], "relaxed_in": "r²SCAN", "starting_structure": "a calculated one, made by putting other elements into a structure from the Materials Project or the Crystallography Open Database and relaxing it with the learned potential PET-OMat"}, "ground_state": {"method": "r²SCAN", "program": "dft", "energy_above_hull_meV_per_atom": 0, "magnetic_order": "none"}, "notes_on_the_results": {"notes": ["The Born charges, as means over directions and each element's atoms, are 2.97 for Zr, −6.59 for Fe, −3.31 for Ni and 1.98 for Sb. A line's dipole needn't follow from the mean Born charges, since their principal values run from 2.40 to 3.67 for Zr and from 1.16 to 2.70 for Sb.", "The remaining notes are on the crystal's structure and ground state.", "Without spin–orbit coupling, a narrow gap in r²SCAN of a compound of Sb, Te, Hg or Tl can be too wide as well as too narrow."]}, "run_times": {"this_property": ["r²SCAN DFPT Γ-point phonons, permittivity and Born charges with their ground state (6 atoms, 196 k-points, further k-points of its own for the field's response): 22 s on 16 vCPUs (AMD EPYC)."]}}